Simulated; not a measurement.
{"series": "Core levels after adsorption of compounds of Hf on bare Al(111)", "what_changes": "the ligands", "about": "These values are gathered from the members' own records, and the series may have further members that aren't given here. A pair of members is compared in the methods that have both. The methods disagree on it if two put it in opposite orders, each by more than any stated margin, and it's otherwise too close to tell if one is within that margin. Signs are counted likewise. A percentage is null where the mean size is within the margin. Agreement between methods doesn't show that they're right.", "quantities": [{"quantity": "Hf 4f7/2 binding energy from the Fermi level, in eV", "methods_and_checks": ["Plane-wave PAW DFT in VASP 6.6.1, as the difference of total energies with and without a core hole, corrected on a surface for the hole's periodic images. Each functional takes the same structure, which r²SCAN+rVV10 in our DFT code relaxed, mostly from a learned potential's proposal. Each element's binding energies are tied to one measured line, so the functionals' agreement on their size shows little, and it's their changes between members that test them. The runs have a frozen core, and on our test molecules r²SCAN's 2p shifts of Al, Si, P and S were on average 6 to 7% larger than all-electron PySCF's, by up to 0.6 eV, and some metals' were off by as large a share or more. A small shift whose initial- and final-state parts nearly cancel can be off by a larger one. A member with unlike atoms of an element gives the sort that its note names. Unless the quantity names an element, that atom can be of another element from one member to the next, as the one that binds comes first. Outside metals each face has its own zero, its vacuum level, so a change of binding energy between faces includes that of their potentials, and spectra wouldn't show it as it stands. Members can differ in their site and coverage, and their own records have the known errors."], "members": [{"member": "HfCl4", "note": "4f7/2 of Hf in HfCl4, bonded to 4 Cl, and to 3 Al of the surface; its sort is unchecked against measurements", "r²SCAN": 15.9, "RPBE": 15.77, "PBEsol": 15.68}, {"member": "Hf(NMe2)4", "note": "4f7/2 of Hf in Hf(NMe2)4, bonded to 4 N, and to 2 Al of the surface; its sort is unchecked against measurements", "r²SCAN": 15.81, "RPBE": 15.67, "PBEsol": 15.54}, {"member": "HfCp(NMe2)3", "note": "4f7/2 of Hf in HfCp(NMe2)3, bonded to 3 N and 5 C; its own record has a doubt; its sort is unchecked against measurements. With a hole in every cell the work function is under 2 eV, so the species probably draws too many electrons.", "r²SCAN": 16.55, "RPBE": 16.36, "PBEsol": 16.2}, {"member": "Hf(NEtMe)4", "note": "4f7/2 of Hf in Hf(NEtMe)4, bonded to 4 N, and to 2 Al of the surface; its sort is unchecked against measurements", "r²SCAN": 15.92, "RPBE": 15.79, "PBEsol": 15.67}], "agreement": {"margin": 0.1, "all methods": {"on_each_member's_sign": {"agree": 4, "disagree": 0}, "on_each_pair's_order": {"agree": 4, "disagree": 0, "too_close_to_tell": 2}}, "RPBE against r²SCAN": {"on_each_member's_sign": {"agree": 4, "disagree": 0}, "on_each_pair's_order": {"agree": 4, "disagree": 0, "too_close_to_tell": 2}, "mean_difference": -0.148, "mean_absolute_difference_as_percent_of_the_mean_size": 0.9, "mean_absolute_difference_in_changes_between_members_as_percent_of_their_mean_size": 8.5}, "PBEsol against r²SCAN": {"on_each_member's_sign": {"agree": 4, "disagree": 0}, "on_each_pair's_order": {"agree": 4, "disagree": 0, "too_close_to_tell": 2}, "mean_difference": -0.273, "mean_absolute_difference_as_percent_of_the_mean_size": 1.7, "mean_absolute_difference_in_changes_between_members_as_percent_of_their_mean_size": 18.3}}}, {"quantity": "shift of the named atom's line from the free molecule's, in eV", "methods_and_checks": ["Plane-wave PAW DFT in VASP 6.6.1, as the difference of total energies with and without a core hole, corrected on a surface for the hole's periodic images. Each functional takes the same structure, which r²SCAN+rVV10 in our DFT code relaxed, mostly from a learned potential's proposal. Each element's binding energies are tied to one measured line, so the functionals' agreement on their size shows little, and it's their changes between members that test them. The runs have a frozen core, and on our test molecules r²SCAN's 2p shifts of Al, Si, P and S were on average 6 to 7% larger than all-electron PySCF's, by up to 0.6 eV, and some metals' were off by as large a share or more. A small shift whose initial- and final-state parts nearly cancel can be off by a larger one. A member with unlike atoms of an element gives the sort that its note names. Unless the quantity names an element, that atom can be of another element from one member to the next, as the one that binds comes first. Outside metals each face has its own zero, its vacuum level, so a change of binding energy between faces includes that of their potentials, and spectra wouldn't show it as it stands. Members can differ in their site and coverage, and their own records have the known errors."], "members": [{"member": "HfCl4", "note": "4f7/2 of Hf in HfCl4, bonded to 4 Cl, and to 3 Al of the surface; counted from free HfCl4's Hf bonded to 4 Cl; its sort is unchecked against measurements", "r²SCAN": -4.3, "RPBE": -4.18, "PBEsol": -4.11}, {"member": "Hf(NMe2)4", "note": "4f7/2 of Hf in Hf(NMe2)4, bonded to 4 N, and to 2 Al of the surface; counted from free Hf(NMe2)4's Hf bonded to 4 N; its sort is unchecked against measurements", "r²SCAN": -0.32, "RPBE": -0.37, "PBEsol": -0.28}, {"member": "HfCp(NMe2)3", "note": "4f7/2 of Hf in HfCp(NMe2)3, bonded to 3 N and 5 C; counted from free HfCp(NMe2)3's Hf bonded to 3 N and 5 C; its own record has a doubt; its sort is unchecked against measurements. With a hole in every cell the work function is under 2 eV, so the species probably draws too many electrons.", "r²SCAN": 0.17, "RPBE": 0.09, "PBEsol": 0.13}, {"member": "Hf(NEtMe)4", "note": "4f7/2 of Hf in Hf(NEtMe)4, bonded to 4 N, and to 2 Al of the surface; counted from free Hf(NEtMe)4's Hf bonded to 4 N; its sort is unchecked against measurements", "r²SCAN": -0.15, "RPBE": -0.19, "PBEsol": -0.09}], "agreement": {"margin": 0.1, "all methods": {"on_each_member's_sign": {"agree": 2, "disagree": 0, "too_close_to_tell": 2}, "on_each_pair's_order": {"agree": 6, "disagree": 0}}, "RPBE against r²SCAN": {"on_each_member's_sign": {"agree": 3, "disagree": 0, "too_close_to_tell": 1}, "on_each_pair's_order": {"agree": 6, "disagree": 0}, "mean_difference": -0.0125, "mean_absolute_difference_as_percent_of_the_mean_size": 5.9, "mean_absolute_difference_in_changes_between_members_as_percent_of_their_mean_size": 4.5}, "PBEsol against r²SCAN": {"on_each_member's_sign": {"agree": 3, "disagree": 0, "too_close_to_tell": 1}, "on_each_pair's_order": {"agree": 6, "disagree": 0}, "mean_difference": 0.0625, "mean_absolute_difference_as_percent_of_the_mean_size": 6.7, "mean_absolute_difference_in_changes_between_members_as_percent_of_their_mean_size": 5.2}}}, {"quantity": "shift from the substrate's own line, of a surface atom that the species has changed, in eV", "methods_and_checks": ["Plane-wave PAW DFT in VASP 6.6.1, as the difference of total energies with and without a core hole, corrected on a surface for the hole's periodic images. Each functional takes the same structure, which r²SCAN+rVV10 in our DFT code relaxed, mostly from a learned potential's proposal. Each element's binding energies are tied to one measured line, so the functionals' agreement on their size shows little, and it's their changes between members that test them. The runs have a frozen core, and on our test molecules r²SCAN's 2p shifts of Al, Si, P and S were on average 6 to 7% larger than all-electron PySCF's, by up to 0.6 eV, and some metals' were off by as large a share or more. A small shift whose initial- and final-state parts nearly cancel can be off by a larger one. A member with unlike atoms of an element gives the sort that its note names. Unless the quantity names an element, that atom can be of another element from one member to the next, as the one that binds comes first. Outside metals each face has its own zero, its vacuum level, so a change of binding energy between faces includes that of their potentials, and spectra wouldn't show it as it stands. Members can differ in their site and coverage, and their own records have the known errors."], "members": [{"member": "HfCl4", "note": "2p3/2 of surface Al bonded to 6 Al, and to Cl of the species; its sort is unchecked against measurements", "r²SCAN": 0.5, "RPBE": 0.51, "PBEsol": 0.51}, {"member": "Hf(NMe2)4", "note": "2p3/2 of surface Al bonded to 6 Al, and to N of the species; its sort is unchecked against measurements", "r²SCAN": 0.3, "RPBE": 0.33, "PBEsol": 0.31}, {"member": "HfCp(NMe2)3", "note": "2p3/2 of surface Al bonded to 6 Al, and to N of the species; its sort is unchecked against measurements", "r²SCAN": 0.44, "RPBE": 0.47, "PBEsol": 0.47}, {"member": "Hf(NEtMe)4", "note": "2p3/2 of surface Al bonded to 6 Al, and to N of the species; its sort is unchecked against measurements", "r²SCAN": 0.33, "RPBE": 0.37, "PBEsol": 0.36}], "agreement": {"margin": 0.1, "all methods": {"on_each_member's_sign": {"agree": 4, "disagree": 0}, "on_each_pair's_order": {"agree": 3, "disagree": 0, "too_close_to_tell": 3}}, "RPBE against r²SCAN": {"on_each_member's_sign": {"agree": 4, "disagree": 0}, "on_each_pair's_order": {"agree": 3, "disagree": 0, "too_close_to_tell": 3}, "mean_difference": 0.0275, "mean_absolute_difference_as_percent_of_the_mean_size": 7.0, "mean_absolute_difference_in_changes_between_members_as_percent_of_their_mean_size": 12.7}, "PBEsol against r²SCAN": {"on_each_member's_sign": {"agree": 4, "disagree": 0}, "on_each_pair's_order": {"agree": 4, "disagree": 0, "too_close_to_tell": 2}, "mean_difference": 0.02, "mean_absolute_difference_as_percent_of_the_mean_size": 5.1, "mean_absolute_difference_in_changes_between_members_as_percent_of_their_mean_size": 11.3}}}, {"quantity": "N 1s binding energy from the Fermi level, in eV", "methods_and_checks": ["Plane-wave PAW DFT in VASP 6.6.1, as the difference of total energies with and without a core hole, corrected on a surface for the hole's periodic images. Each functional takes the same structure, which r²SCAN+rVV10 in our DFT code relaxed, mostly from a learned potential's proposal. Each element's binding energies are tied to one measured line, so the functionals' agreement on their size shows little, and it's their changes between members that test them. The runs have a frozen core, and on our test molecules r²SCAN's 2p shifts of Al, Si, P and S were on average 6 to 7% larger than all-electron PySCF's, by up to 0.6 eV, and some metals' were off by as large a share or more. A small shift whose initial- and final-state parts nearly cancel can be off by a larger one. A member with unlike atoms of an element gives the sort that its note names. Unless the quantity names an element, that atom can be of another element from one member to the next, as the one that binds comes first. Outside metals each face has its own zero, its vacuum level, so a change of binding energy between faces includes that of their potentials, and spectra wouldn't show it as it stands. Members can differ in their site and coverage, and their own records have the known errors."], "members": [{"member": "Hf(NMe2)4", "note": "1s of N in Hf(NMe2)4, bonded to 2 C and Hf, and to Al of the surface; its sort is unchecked against measurements", "r²SCAN": 398.75, "RPBE": 398.74, "PBEsol": 398.89}, {"member": "HfCp(NMe2)3", "note": "1s of N in HfCp(NMe2)3, bonded to 2 C and Hf, and to Al of the surface; its own record has a doubt; its sort is unchecked against measurements. With a hole in every cell the work function is under 2 eV, so the species probably draws too many electrons.", "r²SCAN": 399.4, "RPBE": 399.35, "PBEsol": 399.47}, {"member": "Hf(NEtMe)4", "note": "1s of N in Hf(NEtMe)4, bonded to 2 C and Hf, and to Al of the surface; its sort is unchecked against measurements", "r²SCAN": 398.7, "RPBE": 398.69, "PBEsol": 398.84}], "agreement": {"margin": 0.1, "all methods": {"on_each_member's_sign": {"agree": 3, "disagree": 0}, "on_each_pair's_order": {"agree": 2, "disagree": 0, "too_close_to_tell": 1}}, "RPBE against r²SCAN": {"on_each_member's_sign": {"agree": 3, "disagree": 0}, "on_each_pair's_order": {"agree": 2, "disagree": 0, "too_close_to_tell": 1}, "mean_difference": -0.0233, "mean_absolute_difference_as_percent_of_the_mean_size": 0.0, "mean_absolute_difference_in_changes_between_members_as_percent_of_their_mean_size": 5.7}, "PBEsol against r²SCAN": {"on_each_member's_sign": {"agree": 3, "disagree": 0}, "on_each_pair's_order": {"agree": 2, "disagree": 0, "too_close_to_tell": 1}, "mean_difference": 0.117, "mean_absolute_difference_as_percent_of_the_mean_size": 0.0, "mean_absolute_difference_in_changes_between_members_as_percent_of_their_mean_size": 10.0}}}, {"quantity": "C 1s binding energy from the Fermi level, in eV", "methods_and_checks": ["Plane-wave PAW DFT in VASP 6.6.1, as the difference of total energies with and without a core hole, corrected on a surface for the hole's periodic images. Each functional takes the same structure, which r²SCAN+rVV10 in our DFT code relaxed, mostly from a learned potential's proposal. Each element's binding energies are tied to one measured line, so the functionals' agreement on their size shows little, and it's their changes between members that test them. The runs have a frozen core, and on our test molecules r²SCAN's 2p shifts of Al, Si, P and S were on average 6 to 7% larger than all-electron PySCF's, by up to 0.6 eV, and some metals' were off by as large a share or more. A small shift whose initial- and final-state parts nearly cancel can be off by a larger one. A member with unlike atoms of an element gives the sort that its note names. Unless the quantity names an element, that atom can be of another element from one member to the next, as the one that binds comes first. Outside metals each face has its own zero, its vacuum level, so a change of binding energy between faces includes that of their potentials, and spectra wouldn't show it as it stands. Members can differ in their site and coverage, and their own records have the known errors."], "members": [{"member": "Hf(NMe2)4", "note": "1s of C in Hf(NMe2)4, bonded to 3 H and N; its own record has a doubt; its sort is unchecked against measurements. With a hole in every cell the work function is under 2 eV, so the species probably draws too many electrons.", "r²SCAN": 285.82, "RPBE": 285.77, "PBEsol": 285.75}, {"member": "HfCp(NMe2)3", "note": "1s of C in HfCp(NMe2)3, bonded to 3 H and N; its own record has a doubt; its sort is unchecked against measurements. With a hole in every cell the work function is under 2 eV, so the species probably draws too many electrons.", "r²SCAN": 287.19, "RPBE": 286.97, "PBEsol": 287.03}, {"member": "Hf(NEtMe)4", "note": "1s of C in Hf(NEtMe)4, bonded to 2 H, N and C; its sort is unchecked against measurements", "r²SCAN": 286.05, "RPBE": 286.01, "PBEsol": 286.03}], "agreement": {"margin": 0.1, "all methods": {"on_each_member's_sign": {"agree": 3, "disagree": 0}, "on_each_pair's_order": {"agree": 3, "disagree": 0}}, "RPBE against r²SCAN": {"on_each_member's_sign": {"agree": 3, "disagree": 0}, "on_each_pair's_order": {"agree": 3, "disagree": 0}, "mean_difference": -0.103, "mean_absolute_difference_as_percent_of_the_mean_size": 0.0, "mean_absolute_difference_in_changes_between_members_as_percent_of_their_mean_size": 13.1}, "PBEsol against r²SCAN": {"on_each_member's_sign": {"agree": 3, "disagree": 0}, "on_each_pair's_order": {"agree": 3, "disagree": 0}, "mean_difference": -0.0833, "mean_absolute_difference_as_percent_of_the_mean_size": 0.0, "mean_absolute_difference_in_changes_between_members_as_percent_of_their_mean_size": 10.2}}}]}